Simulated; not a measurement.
{"formula": "RbSCN", "space_group": "Pnma", "property": "orbital make-up of the electronic states", "method": {"name": "r²SCAN+rVV10, with Löwdin's projections of the states", "program": "our DFT code", "known_error": "In our tests on 61 crystals, our DFT code and VASP agreed within 0.05 eV on a centre and 1 point on a share nine times in ten, but another choice of orbitals often changes a share by 10 to 60% of itself, and typically moves a centre by 0.1 eV, or by 0.3 for an early metal's d and 0.7 for a metal's p."}, "notes": ["Our DFT code projects the states on free atoms' orbitals, made orthogonal by Löwdin's method, and our own script averages over energy, so counts and shares are approximate.", "A shell's centre is the mean energy of the middle 80% of its filled states, over all its element's atoms, and its marks are the means around their 10% and 90% points. Its count includes its share of the bonds, so a formally empty shell has one too.", "What a shell has below the lowest energy that is counted, as in the 2s bands of N, O and F, is left out, so its count can be short.", "Energies are from the valence-band top, and states are counted down to −12 eV, or −17 for Rb 4p. A shell may have gaps between its marks, so its centre is a mean and needn't be a level. Weight in a distant band can pull a mark far out, and the centre too.", "The shares of the highest filled and the lowest empty state are means over any states that are degenerate with them. Those within 0.3 eV can differ, since a flatter band nearby can outweigh that state.", "These states are calculated without spin–orbit coupling, which would split Rb 4p.", "The remaining notes are on the crystal's structure and ground state.", "The gap in r²SCAN+rVV10 is typically 20 to 30% too narrow, by our tests."], "caution": "Some of these results are doubtful; see the notes after them.", "structure": {"cell": {"a": 16.014, "b": 4.728, "c": 5.887}, "sites": [["Rb", "4c", 0.1068, 0.25, 0.1136], ["C", "4c", 0.3764, 0.25, 0.1625], ["N", "4c", 0.4248, 0.25, 0.3135], ["S", "4c", 0.3097, 0.25, 0.9528]], "relaxed_in": "r²SCAN+rVV10", "starting_structure": "a calculated one, made by putting other elements into a structure from the Materials Project or the Crystallography Open Database and relaxing it with the learned potential PET-OMat"}, "values": {"filled_shells": {"Rb 4p": {"electrons_per_atom": 6.0, "centre_eV": -9.34, "lower_mark_eV": -9.4, "upper_mark_eV": -9.2}, "C 2p": {"electrons_per_atom": 2.1, "centre_eV": -3.62, "lower_mark_eV": -4.2, "upper_mark_eV": -3.5}, "N 2p": {"electrons_per_atom": 3.8, "centre_eV": -2.82, "lower_mark_eV": -4.2, "upper_mark_eV": -0.2}, "S 3p": {"electrons_per_atom": 4.4, "centre_eV": -1.57, "lower_mark_eV": -5.6, "upper_mark_eV": -0.1}}, "shares_within_0.3_eV_of_the_valence_band_top_percent": {"S 3p": 71, "N 2p": 26, "the rest": 2}, "shares_within_0.3_eV_of_the_conduction_band_bottom_percent": {"C 2p": 1, "S 3p": 1, "N 2p": 1, "the rest": 97}, "shares_of_the_highest_filled_state_percent": {"S 3p": 73, "N 2p": 26, "the rest": 1}, "shares_of_the_lowest_empty_state_percent": {"S 3p": 1, "the rest": 99}}, "ground_state": {"method": "r²SCAN+rVV10", "program": "our DFT code", "energy_above_hull_meV_per_atom": 62, "magnetic_order": "none"}, "notes_on_the_results": {"notes": ["The highest energy at which Rb 4p holds most of the states is −9.20 eV, and the next band begins 3.30 eV above that.", "The rest of the states lies in shells that aren't named, such as most elements' outer s, or in no orbital, as between the atoms. At the conduction-band bottom it is so large that the named shells are a poor description. Most metals' empty p shells aren't projected on, so their neighbours' counts and shares take in part of that weight."]}, "run_times": {"this_property": ["Our DFT code, r²SCAN+rVV10 single point with density of states (16 atoms, 90 k-points, 480-point k-mesh for the density of states): 45 s on 16 vCPUs (Intel Xeon)."]}}